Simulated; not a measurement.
{"formula": "Cu2MoO4(SeO3)", "space_group": "P2_1/c", "property": "orbital make-up of the electronic states", "method": {"name": "r²SCAN+U+rVV10 (U = 3 eV on Cu and 2.7 eV on Mo), with Löwdin's projections of the states", "program": "our DFT code", "known_error": "In our tests on eleven compounds of Cr to Ni, VASP's U, which acts on other orbitals than our DFT code's, gave the d states 1 to 9 points more of the valence edge, in one made the lowest empty state another band's, and moved the d states' centre up by up to 0.4 eV and the anion's p down by up to 0.6 in the five where those were compared, while another choice of orbitals often changes a share by 10 to 60% of itself."}, "notes": ["Our DFT code projects the states on free atoms' orbitals, made orthogonal by Löwdin's method, and our own script averages over energy, so counts and shares are approximate.", "A shell's centre is the mean energy of the middle 80% of its filled states, over all its element's atoms, and its marks are the means around their 10% and 90% points. Its count includes its share of the bonds, so a formally empty shell has one too.", "What a shell has below the lowest energy that is counted, as in the 2s bands of N, O and F, is left out, so its count can be short.", "Energies are from the valence-band top, and states are counted down to −12 eV. A shell may have gaps between its marks, so its centre is a mean and needn't be a level. Weight in a distant band can pull a mark far out, and the centre too.", "The U lowers the filled states of the shell that it acts on and raises the empty ones, so these figures depend on its size.", "The shares of the highest filled and the lowest empty state are means over any states that are degenerate with them. Those within 0.3 eV can differ, since a flatter band nearby can outweigh that state.", "The rest of the states lies in shells that aren't named, such as most elements' outer s, or in no orbital, as between the atoms. Most metals' empty p shells aren't projected on, so their neighbours' counts and shares take in part of that weight.", "These states are calculated without spin–orbit coupling, which would split Se 4p.", "The remaining notes are on the crystal's structure and ground state.", "In our tests on ten oxides and oxychlorides of divalent Cu, the gap in r²SCAN with a U missed measured ones by 0.4 eV on average, and was from 1.0 too narrow to 0.4 too wide.", "r²SCAN+U+rVV10 can choose the wrong magnetic order, or give one to a crystal that really has none."], "caution": "The crystal's structure or ground state is in some doubt; see the notes after the results.", "structure": {"cell": {"a": 8.065, "b": 8.985, "c": 8.376, "beta": 104.94}, "sites": [["Cu", "4e", 0.1844, 0.0076, 0.4725], ["Cu", "4e", 0.1869, 0.0069, 0.119], ["Mo", "4e", 0.3814, 0.7084, 0.3438], ["Se", "4e", 0.1827, 0.1729, 0.795], ["O", "4e", 0.0635, 0.1144, 0.6067], ["O", "4e", 0.0637, 0.1086, 0.9215], ["O", "4e", 0.113, 0.143, 0.279], ["O", "4e", 0.284, 0.6057, 0.8211], ["O", "4e", 0.3211, 0.6025, 0.1616], ["O", "4e", 0.3301, 0.6082, 0.5051], ["O", "4e", 0.3974, 0.2304, 0.1063]], "relaxed_in": "r²SCAN+U+rVV10 (U = 3 eV on Cu and 2.7 eV on Mo)", "starting_structure": "a measured one from the Crystallography Open Database"}, "values": {"filled_shells": {"Cu 3d": {"electrons_per_atom": 9.2, "centre_eV": -3.37, "lower_mark_eV": -5.7, "upper_mark_eV": -1.3}, "Mo 4d": {"electrons_per_atom": 3.4, "centre_eV": -4.52, "lower_mark_eV": -6.1, "upper_mark_eV": -2.7}, "Se 4p": {"electrons_per_atom": 2.1, "centre_eV": -4.92, "lower_mark_eV": -6.7, "upper_mark_eV": -0.9}, "O 2p": {"electrons_per_atom": 4.9, "centre_eV": -3.05, "lower_mark_eV": -6.1, "upper_mark_eV": -0.8}}, "shares_within_0.3_eV_of_the_valence_band_top_percent": {"O 2p": 66, "Cu 3d": 17, "Se 4p": 7, "Mo 4d": 1, "the rest": 9}, "shares_within_0.3_eV_of_the_conduction_band_bottom_percent": {"Cu 3d": 64, "O 2p": 22, "Mo 4d": 7, "Se 4p": 1, "the rest": 6}, "shares_of_the_highest_filled_state_percent": {"O 2p": 64, "Cu 3d": 15, "Se 4p": 10, "Mo 4d": 1, "the rest": 11}, "shares_of_the_lowest_empty_state_percent": {"Cu 3d": 70, "O 2p": 16, "Mo 4d": 5, "Se 4p": 1, "the rest": 8}}, "ground_state": {"method": "r²SCAN+U+rVV10", "program": "our DFT code", "energy_above_hull_meV_per_atom": 19, "magnetic_order": "antiferromagnetic"}, "notes_on_the_results": {"notes": ["The remaining notes are on the crystal's structure and ground state.", "The electrons with a U may settle in several states, and this is the lowest that a search found in this cell."]}, "run_times": {"this_property": ["Our DFT code, r²SCAN+U+rVV10 single point with density of states (44 atoms, 36 k-points, 7×7×7 k-mesh for the density of states, spin-polarised): 15 min on 16 vCPUs (AMD EPYC)."]}}